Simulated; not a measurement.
{"material": "Gd₅Si₃ on GaN(000-1)", "family": "contacts to nitride semiconductors", "design": {"semiconductor": "GaN", "face": "(000-1)", "contact": "Gd5Si3"}, "name": "Gd₅Si₃ on GaN(000-1)", "semiconductor": "GaN", "semiconductor_face": "(000-1)", "contact": "Gd5Si3", "contact_structure": "relaxed from COD 1533596", "contact_space_group": "P6_3/mcm", "spin": "none, so any magnetic order is left out", "terminating_element": null, "segregated_element": null, "method": "Periodic cells of alternating semiconductor and contact, each with two interfaces and its own orientation of the contact, which takes the strain. The learned potential PET-MAD chose each cell's endings and arrangement. Our DFT code then relaxed all but the semiconductor's middle in r²SCAN (PAW, 480 eV). That build's own runs of the bulk crystals set its energies and levels against tables of the crystals' lattices, energies of formation and HSE06 band edges. A barrier joins r²SCAN's Fermi level to the bulk's HSE06 band edges through the electrostatic potential in that middle, with spin–orbit coupling in the valence edge. It is the named face's, and the interface energy is the mean of that face's and the opposite one's. The interface energy is against the bulk semiconductor and the strained contact, whose strain energy is the learned potential's, at the chemical potentials given, which are in the middle of any range that is left free, and against the pure element for any added atoms. That with no reservoir has each cell at the potentials that favour it least, of those that the two crystals allow. A relaxation has settled once its forces are under 0.12 eV/Å and the next step promises under 0.03 eV, or once they are under 0.35 eV/Å and two steps have gained under 0.03 eV.", "check_against_measurements": {"summary": "This method failed its comparison with measurements on such contacts. Against published electron barriers of 13 contacts on GaN and AlN, it was 1.16 eV off (root mean square), though studies of n-type and p-type layers differ by more than that among themselves. Within one study, the difference between two contacts was 1.00 eV off, which is worse than the 0.42 eV of predicting none. AlGaN₂, BN, most compounds and interface energies are unchecked. That comparison came before the search was made to favour stoichiometric faces, and a rerun of most of its cases was still worse than predicting none. The calculated gaps of GaN and AlN are 3.15 and 5.61 eV, against a measured 3.43 (Liu et al., MRS Proceedings) and 6.02 (Physical Review B 82, 075208, 2010). So these values are this method's, and aren't known to be a real contact's.", "properties": {}}, "notes": ["on this polar face the barrier is rough, as the potential's slope in the semiconductor's middle is followed in a straight line to the face", "the 4f electrons of Gd are held in the core, as for a trivalent atom", "every interface is clean and at 0 K; the search lets the outer 3 to 4 Å of each crystal mix, which for a reactive metal can take up most or all of the contact, as that may be only 11 Å thick", "the search is short and can miss the lowest arrangement, and the barriers have no image lowering or band bending", "the k-mesh is shifted to leave out the zone's centre, so states at a band's very edge aren't sampled; a negative barrier means that the Fermi level lies in the band, and its size is rough", "VASP supplied the band edges' small steps from the k-mesh to the true extrema, and the spin–orbit shift", "the learned potential was given Y in place of Gd", "in choosing the cells, any more or less N than a stoichiometric face has was priced at whichever end of the semiconductor's range of chemical potentials favours it least", "the search could add or remove outer atoms, so the element that meets the contact needn't be the one that usually ends this face"], "caution": "Some of these results are doubtful; see the notes after them.", "electron_barrier_eV": 1.04, "hole_barrier_eV": 2.12, "hse06_band_gap_eV": 3.15, "interface_energy_J_per_m2": 0.26, "interface_energy_with_no_reservoir_J_per_m2": 1.03, "values_are": "means over the cells", "cells_without_a_result": 0, "barrier_standard_error_eV": 0.27, "barrier_standard_error_is": "from the 0.27 eV by which such a contact's cells usually scatter", "chemical_potentials_against_the_elements_eV": {"Ga": -0.65, "N": -0.65, "Gd": -0.6, "Si": -1.0}, "cells": [{"contact_face": "(0001)", "contact_strains_percent": [-1.1, -1.1], "area_angstrom2": 61.6, "formula": "Ga56Gd20N62Si10", "electron_barrier_eV": 1.04, "hole_barrier_eV": 2.12, "interface_energy_J_per_m2": 0.26, "rough_electron_barrier_at_the_opposite_face_eV": 1.55, "depth_of_the_deepest_atom_whose_bonding_differs_from_the_bulks_angstrom": 5.2, "k_mesh": [4, 4, 1], "largest_force_eV_per_angstrom": 0.026, "relaxation_settled": true, "thickest_mixed_layer_angstrom": 1.8, "contact_atoms": 30, "contact_atoms_over_3.6_angstrom_from_the_semiconductors": 11, "structure_from_the_learned_potential": {"lattice_angstrom": [[6.377, 5.523, 0.0], [-7.971, 2.761, 0.0], [0.758, 1.281, 34.318]], "species": ["Si", "Si", "Si", "Gd", "Gd", "Gd", "Gd", "N", "Gd", "N", "Si", "N", "Gd", "N", "Gd", "Gd", "N", "Ga", "N", "Ga", "Ga", "N", "N", "N", "N", "Ga", "N", "Ga", "Ga", "Ga", "Ga", "Ga", "Ga", "Ga", "Ga", "Ga", "Ga", "N", "N", "N", "N", "N", "N", "N", "Ga", "Ga", "Ga", "Ga", "Ga", "Ga", "Ga", "N", "N", "N", "N", "N", "N", "N", "Ga", "Ga", "Ga", "Ga", "Ga", "Ga", "Ga", "N", "N", "N", "N", "N", "N", "N", "Ga", "Ga", "Ga", "Ga", "Ga", "Ga", "Ga", "N", "N", "N", "N", "N", "N", "N", "Ga", "Ga", "Ga", "Ga", "Ga", "Ga", "Ga", "N", "N", "N", "N", "N", "N", "N", "Ga", "Ga", "Ga", "Ga", "Ga", "Ga", "Ga", "N", "N", "N", "N", "N", "N", "N", "Ga", "Ga", "Ga", "Ga", "Ga", "Ga", "Ga", "N", "N", "N", "N", "N", "N", "N", "Gd", "Gd", "Gd", "Gd", "N", "N", "Si", "Si", "Si", "Gd", "Gd", "Gd", "Gd", "Si", "Gd", "Gd", "Si", "Si", "Gd", "Gd"], "cartesian_positions_angstrom": [[2.864, 3.861, -13.801], [-0.522, 6.6, -13.645], [-1.256, 2.296, -13.202], [-4.038, 1.515, -13.548], [-6.41, 3.995, -13.309], [-2.886, 4.912, -12.91], [0.872, 4.544, -11.873], [-4.479, 3.456, -12.189], [4.64, 5.207, -11.412], [2.365, 6.138, -11.373], [-0.204, 2.128, -11.066], [-7.472, 3.339, -10.746], [0.276, 7.178, -10.718], [-3.023, 5.874, -10.618], [-3.074, 2.489, -10.483], [-5.096, 4.975, -10.436], [-4.968, 2.984, -9.218], [-0.476, 3.474, -8.892], [-0.314, 5.421, -9.225], [-2.186, 6.147, -8.768], [-6.888, 3.554, -8.672], [1.319, 2.724, -8.789], [-1.885, 2.692, -7.717], [-1.815, 8.052, -7.74], [-3.497, 5.373, -7.544], [0.923, 5.843, -7.708], [2.836, 5.38, -7.479], [-1.961, 0.687, -8.358], [-3.821, 3.379, -7.621], [2.643, 3.414, -7.514], [-4.789, 2.752, -5.522], [-3.184, 5.516, -5.532], [-1.61, 2.761, -5.616], [0.014, 5.554, -5.5], [-0.026, -0.052, -5.665], [1.592, 2.742, -5.469], [3.148, 5.541, -5.496], [-6.43, 3.643, -4.906], [3.227, 3.701, -4.828], [-3.152, 3.696, -4.855], [-1.605, 6.442, -4.915], [-1.589, 0.918, -4.976], [-0.028, 3.673, -4.912], [1.607, 6.464, -4.802], [-6.377, 3.682, -2.917], [3.188, 3.682, -2.917], [-3.188, 3.682, -2.917], [-1.594, 6.443, -2.917], [-1.594, 0.92, -2.917], [0.0, 3.682, -2.917], [1.594, 6.443, -2.917], [-4.783, 2.761, -2.277], [-3.188, 5.522, -2.277], [-1.594, 2.761, -2.277], [0.0, 5.522, -2.277], [0.0, 0.0, -2.277], [1.594, 2.761, -2.277], [3.188, 5.522, -2.277], [-4.783, 2.761, -0.32], [-3.188, 5.522, -0.32], [-1.594, 2.761, -0.32], [0.0, 5.522, -0.32], [0.0, 0.0, -0.32], [1.594, 2.761, -0.32], [3.188, 5.522, -0.32], [-6.377, 3.682, 0.32], [3.188, 3.682, 0.32], [-3.188, 3.682, 0.32], [-1.594, 6.443, 0.32], [-1.594, 0.92, 0.32], [0.0, 3.682, 0.32], [1.594, 6.443, 0.32], [-6.377, 3.682, 2.277], [3.188, 3.682, 2.277], [-3.188, 3.682, 2.277], [-1.594, 6.443, 2.277], [-1.594, 0.92, 2.277], [0.0, 3.682, 2.277], [1.594, 6.443, 2.277], [-4.783, 2.761, 2.917], [-3.188, 5.522, 2.917], [-1.594, 2.761, 2.917], [0.0, 5.522, 2.917], [0.0, 0.0, 2.917], [1.594, 2.761, 2.917], [3.188, 5.522, 2.917], [-4.779, 2.762, 4.869], [-3.189, 5.52, 4.862], [-1.596, 2.772, 4.864], [0.001, 5.527, 4.862], [-0.002, -0.002, 4.866], [1.598, 2.766, 4.872], [3.191, 5.526, 4.865], [-6.378, 3.679, 5.496], [3.199, 3.687, 5.512], [-3.189, 3.686, 5.527], [-1.597, 6.433, 5.512], [-1.595, 0.933, 5.501], [-0.003, 3.691, 5.508], [1.593, 6.44, 5.515], [-1.596, 0.95, 7.441], [-1.619, 6.41, 7.453], [-0.004, 3.698, 7.449], [-6.384, 3.671, 7.435], [1.601, 6.441, 7.46], [3.218, 3.694, 7.462], [-3.187, 3.698, 7.483], [1.598, 2.77, 8.018], [-1.618, 8.255, 8.039], [-4.786, 2.756, 8.084], [3.206, 5.544, 8.099], [-1.585, 2.784, 8.13], [-0.0, 5.535, 8.139], [-3.194, 5.518, 8.185], [1.636, 2.76, 9.922], [-1.63, 8.191, 9.947], [-4.847, 2.787, 10.009], [3.296, 5.574, 10.037], [-0.032, 5.558, 10.069], [-1.587, 2.818, 10.084], [-3.264, 5.509, 10.198], [-6.462, 3.683, 10.537], [3.116, 3.743, 10.715], [-1.512, 0.971, 10.764], [0.074, 3.675, 10.793], [1.67, 6.461, 10.8], [-3.224, 3.633, 10.801], [-1.606, 6.423, 10.851], [1.609, 4.66, 12.292], [0.191, 1.436, 12.306], [-3.76, 2.37, 12.676], [-1.58, 6.011, 13.155], [-5.397, 3.739, 13.316], [0.622, 6.492, 13.663], [-6.225, 2.547, 14.318], [3.826, 4.863, 14.274], [-0.429, 3.37, 14.449], [2.621, 2.424, 14.907], [1.336, 5.681, 15.662], [-0.654, 0.69, 15.807], [-1.761, 3.86, 16.974], [1.138, 2.883, 17.574], [3.926, 3.844, 17.798], [-5.328, 3.122, 17.723], [-3.037, 1.31, 17.796], [-1.171, 6.691, 17.482], [-0.438, 1.022, 19.265], [0.88, 5.391, 19.148]]}, "structure_relaxed_in_r2scan": {"lattice_angstrom": [[6.377, 5.523, 0.0], [-7.971, 2.761, 0.0], [0.777, 1.2, 34.583]], "species": ["Si", "Si", "Si", "Gd", "Gd", "Gd", "Gd", "N", "Gd", "N", "Si", "N", "Gd", "N", "Gd", "Gd", "N", "Ga", "N", "Ga", "Ga", "N", "N", "N", "N", "Ga", "N", "Ga", "Ga", "Ga", "Ga", "Ga", "Ga", "Ga", "Ga", "Ga", "Ga", "N", "N", "N", "N", "N", "N", "N", "Ga", "Ga", "Ga", "Ga", "Ga", "Ga", "Ga", "N", "N", "N", "N", "N", "N", "N", "Ga", "Ga", "Ga", "Ga", "Ga", "Ga", "Ga", "N", "N", "N", "N", "N", "N", "N", "Ga", "Ga", "Ga", "Ga", "Ga", "Ga", "Ga", "N", "N", "N", "N", "N", "N", "N", "Ga", "Ga", "Ga", "Ga", "Ga", "Ga", "Ga", "N", "N", "N", "N", "N", "N", "N", "Ga", "Ga", "Ga", "Ga", "Ga", "Ga", "Ga", "N", "N", "N", "N", "N", "N", "N", "Ga", "Ga", "Ga", "Ga", "Ga", "Ga", "Ga", "N", "N", "N", "N", "N", "N", "N", "Gd", "Gd", "Gd", "Gd", "N", "N", "Si", "Si", "Si", "Gd", "Gd", "Gd", "Gd", "Si", "Gd", "Gd", "Si", "Si", "Gd", "Gd"], "cartesian_positions_angstrom": [[2.884, 3.942, -13.859], [-0.501, 6.678, -13.728], [-1.213, 2.358, -13.204], [-4.019, 1.553, -13.542], [-6.411, 4.068, -13.331], [-2.852, 4.979, -12.92], [0.86, 4.581, -11.867], [-4.472, 3.514, -12.238], [4.665, 5.234, -11.416], [2.418, 6.191, -11.383], [-0.124, 2.189, -11.06], [-7.51, 3.369, -10.727], [0.254, 7.192, -10.73], [-2.922, 5.874, -10.639], [-3.041, 2.556, -10.447], [-5.073, 5.035, -10.456], [-4.978, 3.013, -9.22], [-0.489, 3.504, -8.889], [-0.295, 5.443, -9.22], [-2.161, 6.17, -8.746], [-6.875, 3.589, -8.657], [1.306, 2.759, -8.865], [-1.908, 2.692, -7.734], [-1.813, 8.079, -7.727], [-3.499, 5.376, -7.549], [0.93, 5.814, -7.705], [2.849, 5.371, -7.495], [-1.949, 0.693, -8.366], [-3.838, 3.393, -7.616], [2.613, 3.397, -7.52], [-4.796, 2.754, -5.513], [-3.197, 5.52, -5.528], [-1.611, 2.761, -5.608], [0.011, 5.536, -5.5], [-0.026, -0.049, -5.654], [1.589, 2.74, -5.492], [3.145, 5.527, -5.504], [-6.427, 3.641, -4.886], [3.229, 3.704, -4.812], [-3.156, 3.695, -4.85], [-1.606, 6.438, -4.911], [-1.594, 0.918, -4.971], [-0.031, 3.668, -4.889], [1.604, 6.461, -4.804], [-6.377, 3.682, -2.917], [3.188, 3.682, -2.917], [-3.188, 3.682, -2.917], [-1.594, 6.443, -2.917], [-1.594, 0.92, -2.917], [0.0, 3.682, -2.917], [1.594, 6.443, -2.917], [-4.783, 2.761, -2.277], [-3.188, 5.522, -2.277], [-1.594, 2.761, -2.277], [0.0, 5.522, -2.277], [0.0, 0.0, -2.277], [1.594, 2.761, -2.277], [3.188, 5.522, -2.277], [-4.783, 2.761, -0.32], [-3.188, 5.522, -0.32], [-1.594, 2.761, -0.32], [0.0, 5.522, -0.32], [0.0, 0.0, -0.32], [1.594, 2.761, -0.32], [3.188, 5.522, -0.32], [-6.377, 3.682, 0.32], [3.188, 3.682, 0.32], [-3.188, 3.682, 0.32], [-1.594, 6.443, 0.32], [-1.594, 0.92, 0.32], [0.0, 3.682, 0.32], [1.594, 6.443, 0.32], [-6.377, 3.682, 2.277], [3.188, 3.682, 2.277], [-3.188, 3.682, 2.277], [-1.594, 6.443, 2.277], [-1.594, 0.92, 2.277], [0.0, 3.682, 2.277], [1.594, 6.443, 2.277], [-4.783, 2.761, 2.917], [-3.188, 5.522, 2.917], [-1.594, 2.761, 2.917], [0.0, 5.522, 2.917], [0.0, 0.0, 2.917], [1.594, 2.761, 2.917], [3.188, 5.522, 2.917], [-4.78, 2.76, 4.871], [-3.19, 5.518, 4.865], [-1.596, 2.77, 4.866], [-0.0, 5.524, 4.863], [-0.004, -0.004, 4.869], [1.597, 2.765, 4.874], [3.19, 5.524, 4.868], [-6.378, 3.678, 5.496], [3.198, 3.685, 5.513], [-3.189, 3.684, 5.525], [-1.596, 6.432, 5.511], [-1.595, 0.931, 5.502], [-0.003, 3.689, 5.51], [1.592, 6.439, 5.514], [-1.598, 0.947, 7.449], [-1.616, 6.408, 7.46], [-0.006, 3.694, 7.46], [-6.385, 3.671, 7.44], [1.599, 6.437, 7.464], [3.215, 3.69, 7.47], [-3.184, 3.694, 7.486], [1.595, 2.767, 8.024], [-1.616, 8.255, 8.036], [-4.785, 2.755, 8.081], [3.202, 5.54, 8.095], [-1.586, 2.78, 8.131], [0.003, 5.532, 8.142], [-3.193, 5.516, 8.176], [1.627, 2.749, 9.944], [-1.63, 8.196, 9.952], [-4.839, 2.784, 10.012], [3.289, 5.564, 10.046], [-0.021, 5.55, 10.091], [-1.588, 2.804, 10.108], [-3.255, 5.507, 10.201], [-6.454, 3.671, 10.55], [3.124, 3.729, 10.7], [-1.522, 0.955, 10.751], [0.07, 3.663, 10.799], [1.668, 6.461, 10.805], [-3.227, 3.636, 10.804], [-1.605, 6.422, 10.838], [1.635, 4.624, 12.36], [0.192, 1.382, 12.386], [-3.824, 2.36, 12.714], [-1.6, 5.987, 13.167], [-5.472, 3.759, 13.402], [0.654, 6.484, 13.709], [-6.27, 2.508, 14.362], [3.868, 4.848, 14.294], [-0.376, 3.369, 14.517], [2.636, 2.434, 15.044], [1.377, 5.694, 15.747], [-0.644, 0.659, 15.893], [-1.776, 3.895, 17.0], [1.098, 2.888, 17.672], [3.928, 3.91, 17.928], [-5.347, 3.085, 17.866], [-3.037, 1.322, 17.908], [-1.174, 6.689, 17.667], [-0.43, 1.051, 19.423], [0.907, 5.352, 19.335]]}}], "notes_on_the_results": {"notes": ["in cell 1 one or more of the contact's atoms have at least four N neighbours, as in their nitride, which the mixed layer's thickness can miss; the barrier is that of this reacted interface", "in cell 1 the two interfaces together hold much more N than the semiconductor's formula gives, as the search could add and remove atoms; a real contact with less N to draw on could have another barrier", "in its cell the two crystals have mixed, so the interface isn't abrupt: the barrier there is that of the mixed layer found, and not of the contact's own crystal and face, and the interface energy includes the heat of that reaction, as far as this thin cell and short search let it go", "the search could add or remove atoms at the chemical potentials given, as if from a reservoir, and the interface energy includes what that gained; had the two crystals been their only source, with pure elements left over, the same cells would give 1.03 J/m², or less if those elements reacted in turn", "the bulk lattices, and any relaxation that isn't's, with its printed forces, are from older builds, which hold a lanthanide's 4f shell in the core by other PAW files: pslibrary's, with an added f projector"]}, "run_times": ["structure search with the learned potential PET-MAD (148 atoms): 612 s on 16 vCPUs (AMD EPYC).", "r²SCAN relaxation in our DFT code (148 atoms): 1,570 s on 16 vCPUs (Intel Xeon).", "r²SCAN single point of a contact's cell in our DFT code (148 atoms): 109 s on 16 vCPUs (AMD EPYC).", "r²SCAN single point of the bulk semiconductor in our DFT code (4 atoms): 3 s on 16 vCPUs (AMD EPYC).", "r²SCAN single points of the bulk references in our DFT code, 3 runs (2 to 16 atoms): 4 to 20 s each on 8 vCPUs (AMD EPYC, Intel Xeon).", "r²SCAN single points of the bulk references in our DFT code, 3 runs (2 to 4 atoms): 4 to 7 s each on 16 vCPUs (AMD EPYC)."]}